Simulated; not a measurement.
{"material": "amorphous SiO₂/largely crystalline HfO₂ with an oxide layer of 75% Sc and 25% Be", "family": "dipole layers between amorphous silica and largely crystalline hafnia", "design": {"dopant": "Be", "codopant": "Sc", "share": 75}, "added_cations_1e14_per_cm2": {"Be": 1.81, "Sc": 5.44}, "method": "Learned potentials made this structure. NEP89 quenched the two films, and PET-MAD relaxed them, and then, with every mass set to 25 u, melted the middle of the stack at 5000 K, held it at 3200 K for 4.5 ps, cooled it to 1400 K in 9 ps and then to 100 K, and relaxed it. r²SCAN at 500 eV (PAW, Γ point, dipole correction) then relaxed it for up to 12 steps, towards 0.12 eV/Å. Atoms tagged 0 stayed where the potentials put them, and those tagged 2 moved as one body. The undoped stacks' and crystalline oxides' values were calculated beforehand in the DFT code, with the same PAW files. A threshold shift is the vacuum step of a blank, which is the same stack with a layer of HfO₂, less this stack's.", "check_against_measurements": "This method missed its check: for six elements, differences between mean shifts were 0.32 V off, where 0.25 was allowed and predicting no change gives 0.44. That supports a large change's direction, and not its size. The other quantities are unchecked. No measured shift was compared for Be. Measured with Sc alone, in other stacks: −0.05 V for a whole film of its oxide, with fixed charge taken out (Adachi et al., ECS Transactions 11(4), 157, 2007).", "limits": "There is no silicon channel, gate metal or fixed charge, and the layer was put at the interface by hand. The potentials have no explicit long-range electrostatics. PET-MAD's energies favour large dipoles more than r²SCAN's do, so it probably exaggerates differences between layers. The slab's free faces can set its gap. The melt's height is fixed by an assumed volume for each oxide, which the added thickness mostly repeats.", "note": "This is one small glass. Its step scatters from glass to glass by 0.6 to 1.2 V, depending on the layer, so only the mean of many is a prediction. A state's shares are as the DFT code divides it among the atoms, and another division would give other shares.", "zero_of_the_shifts": "The blank only adds HfO₂ to HfO₂, which should shift nothing, yet its vacuum step lies 0.26 ± 0.05 V from that of the stack with no layer, for an unknown cause. So the zero of these shifts is unsure by about that much, and those from the blank were mostly more negative than the measured ones. This layer's mean shift is negative from the blank and positive from the stack with no layer, so the calculation doesn't show which way it moves a threshold.", "threshold_shift_of_all_cells_V": {"mean": -0.103, "standard_error": 0.061, "cells": 128, "mean_from_the_stack_with_no_layer": 0.162}, "r2SCAN": {"vacuum_step_hafnia_less_silica_eV": -2.008, "slab_gap_eV": 4.038, "highest_filled_state_shares": {"O": 0.93, "Si": 0.03, "Hf": 0.0, "Sc": 0.04, "Be": 0.0}, "lowest_empty_state_shares": {"O": 0.38, "Si": 0.0, "Hf": 0.6, "Sc": 0.02, "Be": 0.0}, "threshold_shift_V": 0.15, "largest_force_left_eV_per_angstrom": 0.055, "dopants": {"Be": {"effective_coordination_number": 3.84, "oxygen_bond_angstrom": 1.63, "share_of_its_oxygens_on_Si": 0.12, "share_of_its_oxygens_on_Hf": 0.75}, "Sc": {"effective_coordination_number": 4.68, "oxygen_bond_angstrom": 2.056, "share_of_its_oxygens_on_Si": 0.68, "share_of_its_oxygens_on_Hf": 0.37}}, "Si_O_Si_bridges": 39, "oxygens_on_one_Si": 18, "O_O_bonds": 0}, "structure_from_the_learned_potentials": {"cell_angstrom": [10.5, 10.5, 29.0], "elements": "O O Si O Si O O O O O Si Si O O O O O O O Si O O Si O O O O O Si O O O O Si O Si O Si O O Si O O O Si O O O Si O Si Si Si Si Si O O O O O O O O O Si Si Si Si O Si O Si Hf O O O Hf Hf O O O O O O Hf Hf O O O O O O O O O O O O O O O Hf Hf O O Hf Hf O O Hf Hf O O O Hf O O Hf Hf Hf O Hf O O O O O Hf O O Hf Hf O Hf O O O O Hf Hf O O Hf Hf Sc Sc O Be Sc O O O O O O Sc O Sc O O O Be Sc", "tags": "0001001101111000001110110011010100000101011001001011111111001111100000001122122121212221211112212222221121111222212211221121211222112111121211121111111111111111111", "positions_angstrom": [[3.497, 2.172, 6.56], [4.709, 10.22, 8.888], [0.591, 2.062, 8.922], [7.54, 2.641, 9.477], [2.102, 1.363, 6.571], [1.678, 7.81, 5.463], [0.858, 1.897, 10.482], [4.992, 5.134, 13.326], [9.574, 1.588, 8.579], [8.873, 0.805, 10.905], [6.71, 3.917, 10.009], [1.222, 5.244, 14.462], [5.415, 3.55, 10.898], [1.025, 2.388, 5.905], [9.637, 4.157, 6.654], [4.038, 8.484, 6.115], [7.383, 0.137, 8.53], [5.687, 0.768, 6.72], [4.985, 8.247, 10.784], [3.805, 6.007, 12.682], [10.315, 5.927, 10.46], [10.448, 8.305, 9.196], [4.862, 1.007, 9.97], [7.578, 4.614, 11.237], [1.365, 6.654, 7.843], [8.922, 6.267, 8.274], [8.507, 7.753, 10.75], [2.356, 7.924, 10.115], [2.509, 8.99, 6.221], [9.266, 9.134, 13.159], [2.26, 10.498, 5.695], [3.631, 1.024, 11.095], [4.19, 7.248, 8.491], [8.236, 1.189, 9.398], [9.948, 6.637, 5.928], [6.011, 10.142, 7.862], [7.526, 5.428, 6.234], [3.856, 7.332, 10.064], [5.747, 3.474, 6.635], [6.856, 8.62, 12.588], [4.978, 2.168, 7.175], [8.561, 6.613, 13.142], [3.751, 6.023, 11.062], [4.911, 2.234, 8.818], [9.001, 5.64, 6.782], [7.664, 2.37, 13.335], [5.216, 6.1, 6.595], [1.629, 1.094, 8.119], [10.201, 1.56, 11.542], [0.963, 3.523, 8.282], [5.838, 10.083, 16.057], [9.508, 7.033, 9.613], [5.251, 8.525, 12.336], [3.937, 0.862, 12.698], [8.366, 8.006, 12.358], [4.352, 7.484, 13.207], [6.948, 10.382, 14.937], [2.828, 0.692, 13.818], [6.573, 4.87, 8.688], [2.074, 9.091, 7.773], [9.519, 0.835, 14.837], [6.191, 0.771, 10.895], [9.892, 2.997, 12.204], [4.849, 9.975, 12.88], [10.3, 10.19, 13.89], [6.244, 4.941, 7.081], [4.938, 7.596, 7.123], [1.471, 7.997, 8.769], [6.199, 8.6, 7.395], [1.042, 6.544, 6.244], [1.518, 5.007, 5.96], [0.704, 3.779, 6.68], [9.729, 9.169, 19.386], [4.816, 5.024, 19.849], [6.326, 6.491, 21.722], [9.826, 3.968, 21.532], [6.618, 3.711, 19.515], [8.076, 5.375, 22.014], [8.071, 9.255, 23.468], [8.149, 0.014, 19.866], [6.326, 3.966, 21.53], [6.782, 4.598, 17.64], [2.825, 6.49, 21.724], [0.803, 6.573, 15.323], [4.575, 5.376, 22.014], [1.074, 0.128, 22.0], [8.078, 6.816, 23.534], [5.464, 2.282, 18.747], [9.824, 1.247, 21.714], [7.277, 2.198, 16.646], [7.874, 5.394, 19.842], [2.057, 1.353, 16.702], [1.017, 3.285, 19.176], [4.573, 9.256, 23.472], [4.575, 6.815, 23.537], [1.35, 3.926, 15.389], [6.322, 9.219, 21.519], [4.573, 4.002, 23.483], [9.825, 6.493, 21.712], [4.573, 1.56, 23.529], [9.826, 9.222, 21.517], [6.326, 7.965, 23.105], [0.936, 7.234, 17.309], [4.519, 9.988, 19.674], [2.825, 9.216, 21.518], [7.665, 6.45, 18.147], [10.07, 2.079, 19.591], [0.827, 0.141, 19.823], [8.63, 4.22, 15.504], [1.074, 5.376, 22.013], [9.826, 7.963, 23.099], [1.076, 4.002, 23.485], [1.074, 1.559, 23.531], [5.984, 7.69, 18.224], [2.825, 7.965, 23.105], [2.824, 1.242, 21.713], [7.264, 6.632, 15.874], [2.603, 10.349, 15.681], [9.825, 2.709, 23.112], [6.325, 2.708, 23.11], [9.55, 9.58, 17.46], [8.598, 0.662, 16.677], [8.074, 4.002, 23.487], [5.904, 3.855, 15.408], [2.823, 3.966, 21.529], [3.422, 7.413, 18.972], [6.735, 10.183, 17.443], [4.573, 0.126, 21.998], [1.07, 6.814, 23.534], [6.324, 1.243, 21.716], [5.188, 2.527, 16.87], [1.534, 3.171, 17.261], [8.074, 1.56, 23.533], [3.66, 5.517, 18.366], [3.521, 3.651, 17.359], [2.215, 9.005, 17.239], [4.37, 6.313, 16.661], [1.074, 9.254, 23.471], [2.668, 9.14, 19.314], [8.075, 0.129, 21.999], [9.968, 1.888, 17.56], [9.508, 6.657, 17.269], [6.468, 9.348, 19.347], [2.825, 2.708, 23.108], [9.408, 5.009, 11.858], [9.076, 6.133, 15.18], [4.846, 8.804, 16.012], [7.359, 3.755, 16.297], [9.368, 2.895, 14.205], [4.644, 0.741, 16.099], [8.256, 2.676, 19.676], [0.327, 0.6, 12.664], [2.422, 5.598, 13.417], [8.099, 8.003, 19.444], [10.327, 4.916, 13.698], [6.803, 0.621, 12.881], [0.827, 7.946, 19.248], [6.102, 3.57, 12.718], [0.929, 9.553, 14.81], [1.69, 5.502, 17.809], [5.107, 1.88, 13.183], [4.917, 7.71, 17.101], [5.625, 5.768, 15.234]]}, "structure_after_r2SCAN": {"cell_angstrom": [10.5, 10.5, 29.0], "elements": "O O Si O Si O O O O O Si Si O O O O O O O Si O O Si O O O O O Si O O O O Si O Si O Si O O Si O O O Si O O O Si O Si Si Si Si Si O O O O O O O O O Si Si Si Si O Si O Si Hf O O O Hf Hf O O O O O O Hf Hf O O O O O O O O O O O O O O O Hf Hf O O Hf Hf O O Hf Hf O O O Hf O O Hf Hf Hf O Hf O O O O O Hf O O Hf Hf O Hf O O O O Hf Hf O O Hf Hf Sc Sc O Be Sc O O O O O O Sc O Sc O O O Be Sc", "tags": "0001001101111000001110110011010100000101011001001011111111001111100000001122122121212221211112212222221121111222212211221121211222112111121211121111111111111111111", "positions_angstrom": [[3.497, 2.172, 6.56], [4.709, 10.22, 8.888], [0.591, 2.062, 8.922], [7.531, 2.632, 9.474], [2.102, 1.363, 6.571], [1.678, 7.81, 5.463], [0.879, 1.885, 10.468], [5.199, 5.336, 13.147], [9.574, 1.588, 8.579], [8.862, 0.773, 10.88], [6.688, 3.901, 10.006], [1.297, 4.984, 14.332], [5.409, 3.526, 10.912], [1.025, 2.388, 5.905], [9.637, 4.157, 6.654], [4.038, 8.484, 6.115], [7.383, 0.137, 8.53], [5.687, 0.768, 6.72], [4.915, 8.254, 10.764], [3.814, 5.945, 12.594], [10.316, 5.955, 10.451], [10.448, 8.305, 9.196], [4.86, 1.004, 9.953], [7.587, 4.57, 11.22], [1.365, 6.654, 7.843], [8.922, 6.267, 8.274], [8.402, 7.713, 10.672], [2.333, 7.907, 10.12], [2.509, 8.99, 6.221], [9.097, 9.079, 13.019], [2.26, 10.498, 5.695], [3.631, 1.014, 11.058], [4.19, 7.248, 8.491], [8.236, 1.189, 9.398], [9.948, 6.637, 5.928], [6.011, 10.142, 7.862], [7.526, 5.428, 6.234], [3.826, 7.304, 10.045], [5.747, 3.474, 6.635], [6.698, 8.31, 12.63], [4.978, 2.168, 7.175], [8.594, 6.512, 13.044], [3.733, 5.957, 10.977], [4.911, 2.234, 8.818], [9.001, 5.64, 6.782], [7.678, 2.302, 13.294], [5.216, 6.1, 6.595], [1.629, 1.094, 8.119], [10.224, 1.471, 11.495], [0.963, 3.523, 8.282], [5.751, 9.866, 15.878], [9.491, 7.043, 9.597], [5.116, 8.461, 12.332], [3.926, 0.842, 12.653], [8.239, 7.881, 12.283], [4.035, 7.509, 13.106], [6.93, 10.17, 14.809], [2.75, 0.674, 13.699], [6.573, 4.87, 8.688], [2.074, 9.091, 7.773], [9.508, 0.685, 14.638], [6.184, 0.746, 10.881], [9.924, 2.884, 12.208], [4.838, 9.945, 12.869], [10.255, 10.029, 13.698], [6.244, 4.941, 7.081], [4.938, 7.596, 7.123], [1.471, 7.997, 8.769], [6.199, 8.6, 7.395], [1.042, 6.544, 6.244], [1.518, 5.007, 5.96], [0.704, 3.779, 6.68], [9.717, 8.869, 19.077], [4.767, 4.819, 19.562], [6.296, 6.208, 21.415], [9.796, 3.685, 21.225], [6.558, 3.525, 19.182], [8.045, 5.092, 21.707], [8.041, 8.972, 23.161], [8.185, -0.219, 19.58], [6.295, 3.683, 21.223], [6.659, 4.505, 17.318], [2.795, 6.207, 21.416], [1.024, 6.31, 15.244], [4.545, 5.093, 21.707], [1.044, -0.155, 21.693], [8.048, 6.533, 23.227], [5.401, 2.15, 18.323], [9.794, 0.964, 21.407], [7.27, 2.109, 16.331], [7.856, 5.145, 19.534], [2.052, 1.068, 16.545], [1.009, 2.875, 19.008], [4.542, 8.972, 23.165], [4.545, 6.532, 23.23], [1.186, 3.598, 15.18], [6.292, 8.936, 21.211], [4.543, 3.719, 23.176], [9.795, 6.21, 21.405], [4.543, 1.277, 23.222], [9.795, 8.938, 21.209], [6.296, 7.682, 22.797], [1.105, 6.936, 17.201], [4.474, 9.738, 19.406], [2.795, 8.933, 21.211], [7.674, 6.291, 17.883], [9.957, 1.779, 19.308], [0.839, -0.161, 19.518], [8.642, 4.21, 15.361], [1.044, 5.093, 21.706], [9.795, 7.68, 22.792], [1.046, 3.719, 23.178], [1.044, 1.276, 23.224], [5.926, 7.465, 18.006], [2.795, 7.682, 22.798], [2.794, 0.959, 21.405], [7.406, 6.628, 15.74], [2.575, 10.111, 15.446], [9.795, 2.426, 22.805], [6.294, 2.425, 22.803], [9.454, 9.468, 17.225], [8.485, 0.485, 16.407], [8.043, 3.718, 23.179], [5.954, 3.796, 15.049], [2.793, 3.683, 21.222], [3.356, 7.247, 18.295], [6.649, 10.039, 17.251], [4.543, -0.157, 21.691], [1.04, 6.531, 23.227], [6.294, 0.96, 21.409], [5.166, 2.385, 16.44], [1.442, 2.846, 17.075], [8.044, 1.276, 23.225], [3.655, 5.172, 18.013], [3.468, 3.422, 16.95], [2.027, 8.873, 17.013], [4.326, 6.081, 16.358], [1.043, 8.971, 23.164], [2.59, 8.999, 19.023], [8.044, -0.154, 21.692], [9.933, 1.75, 17.246], [9.621, 6.576, 17.145], [6.433, 9.108, 19.076], [2.794, 2.425, 22.801], [9.433, 4.925, 11.775], [9.208, 6.097, 15.032], [4.696, 8.631, 15.927], [7.334, 3.668, 16.02], [9.435, 2.818, 14.173], [4.618, 0.565, 15.812], [8.168, 2.445, 19.334], [0.357, 0.392, 12.486], [2.567, 5.22, 13.345], [8.06, 7.78, 19.21], [10.38, 4.887, 13.57], [6.821, 0.593, 12.807], [0.888, 7.704, 19.11], [6.133, 3.549, 12.743], [0.895, 9.325, 14.555], [1.664, 5.12, 17.748], [5.093, 1.846, 13.175], [4.6, 7.498, 17.089], [5.759, 5.763, 15.094]]}, "run_times": ["melt and quench of 2 cells with the learned potential PET-MAD, 64 runs (163 atoms): 2,626 to 5,977 s each on 4 vCPUs (AMD EPYC, Intel Xeon).", "r²SCAN relaxation, 128 runs (163 atoms): 97 to 1,027 s each on 16 vCPUs (AMD EPYC, Intel Xeon).", "HSE06 single point, 4 runs (163 atoms): 608 to 987 s each on 16 vCPUs (AMD EPYC, Intel Xeon)."]}